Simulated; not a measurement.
{"formula": "ZrP2S6", "space_group": "P4_2/m", "property": "point defect", "of": {"defect": "interstitial H"}, "method": {"name": "HSE06 supercell at one k-point, with the atoms held where r²SCAN left them after a search in PBEsol, and corrected for its size", "program": "VASP 6.6.1, with our DFT code for the band gap and the permittivities, and pydefect 0.10.1 for the correction", "known_error": "Hydrogen's levels were 0.09 eV from measured ones on average in eight semiconductors."}, "notes": ["Charges from +1 to −1 were calculated, in a supercell of 54 atoms whose images lie 9.6 Å apart. There, at one mean-value k-point, away from Γ, VASP relaxed 13 defect structures with PBEsol, and then, with r²SCAN, the best at each charge that the defect held. A relaxation stops, often at its first step in the second functional, once it is predicted to gain under 4 meV more in the first or 8 meV in the second, and that gain is counted. One that runs out of steps may have up to 50 meV left. The size correction (after Kumagai and Oba) uses a static permittivity of 7.3 to 11.9 by axis.", "Only its likeliest places were calculated, so a lower one may have been missed. Only the nearest neighbours are listed, so longer bonds may be left out.", "The remaining notes are on the crystal's structure and ground state.", "The gap in r²SCAN is typically 20 to 30% too narrow, by our tests."], "caution": "Some of these results are doubtful; see the notes after them.", "structure": {"cell": {"a": 6.8, "c": 9.548}, "sites": [["Zr", "2e", 0, 0, 0.25], ["P", "4j", 0.0554, 0.3431, 0], ["S", "4j", 0.1807, 0.8405, 0], ["S", "8k", 0.207, 0.3066, 0.1791]], "relaxed_in": "r²SCAN", "starting_structure": "a calculated one from the Materials Project"}, "values": {"host_band_gap_eV": 2.5, "stable_charges": [1, -1], "transition_levels": [{"charges": "+1/-1", "above_valence_band_eV": 1.86, "below_conduction_band_eV": 0.64}]}, "ground_state": {"method": "r²SCAN", "program": "our DFT code", "energy_above_hull_meV_per_atom": 0, "magnetic_order": "none"}, "notes_on_the_results": {"notes": ["VASP then ran HSE06 on four of the defect's structures and on the perfect cell, with the atoms held. Those are the states that were stable in r²SCAN or might become so, and the hybrid hasn't tested any other charge. The valence-band top is the perfect cell's highest level, moved by r²SCAN's step from its k-point to the true top, and the gap of 2.5 eV is HSE06's by our DFT code.", "As the Fermi level rises through the gap, the defect's charge goes from +1 to −1. (+1/−1) lies 1.86 eV above the valence-band top and 0.64 eV below the conduction-band bottom. It takes more than one electron at once (negative U), and there the charge 0 lies 0.30 eV higher.", "Counting from the valence-band top, the study from r²SCAN's energies, in the same gap, has (+1/−1) at 1.81 eV.", "At a charge of +1, it has 1 S at 1.36 Å. At a charge of −1, it has 1 P at 1.44 Å, and one P atom has moved 0.7 Å towards it.", "HSE06 often makes so wide a gap too narrow, by a few tenths of an eV or, in the widest, by over 2 eV, so levels may lie further from one edge or both than is given, and one just inside the true gap may be missed.", "Another form of this crystal is 1 meV per atom lower, so this one may be unstable to a distortion that this supercell can't hold."]}, "run_times": {"this_property": ["Our DFT code, r²SCAN single point (18 atoms, 36 k-points): 9 s on 4 vCPUs (AMD EPYC).", "Our DFT code, HSE06 single point with band energies (18 atoms, 32 k-points, bands at 2 k-points): 99 s on 16 vCPUs (AMD EPYC).", "Our DFT code, r²SCAN single point with band energies (18 atoms, 54 k-points, bands at 4 k-points): 12 s on 4 vCPUs (AMD EPYC).", "Our DFT code, r²SCAN DFPT Γ-point phonons, permittivity and Born charges with their ground state (18 atoms, 36 k-points, further k-points of its own for the field's response): 63 s on 16 vCPUs (AMD EPYC).", "pydefect, finite-size charge corrections, 36 runs: 2 to 5 s each on 4 vCPUs, summing to 1.9 min.", "Its runs, timed or not, include those on the perfect crystal, and the semilocal search for the defect's structures."]}}